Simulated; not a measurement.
{"formula": "YCoSn2", "space_group": "Cmcm", "property": "Bader charges", "method": {"name": "r²SCAN, with Bader's analysis of the density", "program": "our DFT code", "known_error": "In our tests on over 100 crystals, our DFT code's and VASP's mean charges of an element differed by 0.01 e in the median, and by about 0.3 e at most, in perchlorates, where our DFT code's match a calculation with all the electrons."}, "notes": ["A Bader charge is not an oxidation state: in a salt it's usually smaller, and in an alloy it also counts how the atoms share the space.", "Our own script averages the atoms' charges, and gives any maximum of the density on a bond between two like atoms of a non-metal or metalloid to those atoms.", "Electrons between the atoms, as in an electride, count as an atom's unless the density has a maximum there.", "The values leave out spin–orbit coupling.", "The remaining notes are on the crystal's structure and ground state.", "r²SCAN puts the magnetic metals Cr, Fe and Co too low in energy beside many of their compounds, so one that has been made can seem unstable, most of all where that element is among its competing phases.", "r²SCAN can give a metal moments that are too large, or that the real one lacks, and can choose the wrong order."], "caution": "The crystal's structure or ground state is in some doubt; see the notes after the results.", "values": {"mean_charges_e": {"Y": 1.59, "Co": -0.65, "Sn": -0.47}, "mean_basin_volumes_Å3": {"Y": 16.4, "Co": 16.4, "Sn": 25.0}}, "structure": {"cell": {"a": 4.221, "b": 10.814, "c": 7.262}, "sites": [["Y", "4c", 0, 0.0683, 0.25], ["Co", "4c", 0, 0.7932, 0.25], ["Sn", "8f", 0, 0.356, 0.047]], "relaxed_in": "r²SCAN", "starting_structure": "a calculated one from the Alexandria database"}, "ground_state": {"method": "r²SCAN", "program": "our DFT code", "energy_above_hull_meV_per_atom": 77, "magnetic_order": "antiferromagnetic"}, "notes_on_the_results": {"notes": ["The remaining notes are on the crystal's structure and ground state.", "Learned potentials relaxed some other structures of this formula and put them higher, and DFT didn't calculate them, so one may still be lower."]}, "run_times": {"this_property": ["Our DFT code, r²SCAN single point with Bader charges (16 atoms, 288 k-points, spin-polarised): 3.0 min on 16 vCPUs (AMD EPYC)."]}}